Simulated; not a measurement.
{"formula": "YAu3In", "space_group": "Pmmn", "property": "orbital make-up of the electronic states", "method": {"name": "r²SCAN, with Löwdin's projections of the states", "program": "our DFT code", "known_error": "In our tests on 61 crystals, our DFT code and VASP agreed within 0.05 eV on a centre and 1 point on a share nine times in ten, but another choice of orbitals often changes a share by 10 to 60% of itself, and typically moves a centre by 0.1 eV, or by 0.3 for an early metal's d and 0.7 for a metal's p."}, "notes": ["Our DFT code projects the states on free atoms' orbitals, made orthogonal by Löwdin's method, and our own script averages over energy, so counts and shares are approximate.", "A shell's centre is the mean energy of the middle 80% of its filled states, over all its element's atoms, and its marks are the means around their 10% and 90% points. Its count includes its share of the bonds, so a formally empty shell has one too.", "Energies are from the Fermi level, and states are counted down to −12 eV, or −17 for Y 4d, In 5s and In 5p. A shell may have gaps between its marks, so its centre is a mean and needn't be a level. Weight in a distant band can pull a mark far out, and the centre too.", "Densities of states are of both spins, and are converged to about 5%, except beside narrow peaks and in dips. Those at the Fermi level are averaged over about 0.1 eV, so beside a steep edge they take in its tail.", "The rest of the states lies in shells that aren't named, such as most elements' outer s, or in no orbital, as between the atoms. Most metals' empty p shells aren't projected on, so their neighbours' counts and shares take in part of that weight.", "The d shell of Y is wide enough to take in part of the neighbours' states, so its weight in the filled states and at the Fermi level can be too high.", "These states are calculated without spin–orbit coupling, which would split Au 5d and In 5p."], "values": {"filled_shells": {"Y 4d": {"electrons_per_atom": 2.1, "centre_eV": -3.0, "lower_mark_eV": -6.5, "upper_mark_eV": -0.3}, "Au 5d": {"electrons_per_atom": 9.6, "centre_eV": -4.89, "lower_mark_eV": -6.2, "upper_mark_eV": -3.4}, "In 5s": {"electrons_per_atom": 1.3, "centre_eV": -5.96, "lower_mark_eV": -8.6, "upper_mark_eV": -1.4}, "In 5p": {"electrons_per_atom": 2.4, "centre_eV": -3.34, "lower_mark_eV": -6.9, "upper_mark_eV": -0.5}}, "states_at_the_fermi_level_per_eV_per_atom": 0.36, "mean_states_per_eV_per_atom_in_ranges_from_the_fermi_level": {"−1.5 to 0 eV": 0.38, "−0.3 to 0 eV": 0.35, "0 to 0.3 eV": 0.4, "0 to 1.5 eV": 0.37}, "shares_at_the_fermi_level_percent": {"Y 4d": 36, "In 5p": 24, "Au 5d": 12, "In 5s": 4, "the rest": 24}, "states_at_the_fermi_level_per_eV_per_atom_of_its_element": {"Y 4d": 0.65, "Au 5d": 0.071, "In 5s": 0.076, "In 5p": 0.44}}, "structure": {"origin_choice": 2, "cell": {"a": 4.776, "b": 6.461, "c": 6.826}, "sites": [["Y", "2a", 0.25, 0.25, 0.1928], ["Au", "2b", 0.25, 0.75, 0.0582], ["Au", "4e", 0.25, 0.0387, 0.746], ["In", "2b", 0.25, 0.75, 0.4492]], "relaxed_in": "r²SCAN", "starting_structure": "a calculated one from the Alexandria database"}, "ground_state": {"method": "r²SCAN", "program": "our DFT code", "energy_above_hull_meV_per_atom": 73, "magnetic_order": "none"}, "notes_on_the_results": {"notes": ["Within 1.5 eV of the Fermi level the density of states, per eV and atom and averaged over about 0.1 eV, is highest (0.43) at the upper end of that range. Within 1.5 eV of the Fermi level it is lowest (0.29) at +1.00 eV."]}, "run_times": {"this_property": ["Our DFT code, r²SCAN single point with density of states (10 atoms, 240 k-points, 1,400-point k-mesh for the density of states): 29 s on 16 vCPUs (AMD EPYC)."]}}